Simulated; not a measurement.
{"material": "amorphous Hf₆₃Ta₃₇ oxide", "family": "amorphous high-κ oxides", "design": {"base": "Ta", "second": "Hf", "second_percent": 63, "third": null, "third_percent": 0, "fourth": null, "fourth_percent": 0, "nitrogen": 0}, "nominal_atomic_percent": {"Hf": 19.78, "O": 68.6, "Ta": 11.62}, "method": "One cell of this glass, which learned potentials quenched from the melt and DFT then relaxed. One cell's values scatter about the glass's. Springs kept the hot anions from pairing. So fast a quench leaves more disorder than a real glass has, and the composition may really crystallise or unmix. VASP then calculated the cells in r²SCAN+rVV10 at one k-point, without spin. A cell counts as relaxed if no force is over 0.15 eV/Å. A learned potential proposes how the ions follow a strain or a field, and directions in which it slides are pinned. That can leave one cell's modulus a fifth too high. The moduli are Voigt's averages, an upper bound. Neighbours are counted within 1.32 times the cation's usual distance to its three nearest anions, and their means are over the cations. The mean bond length averages each kind of bond's median. The formation energy is from the elements' crystals and molecules, whose runs had their own cutoff and k-meshes, with no correction. The electrons' responses are plain r²SCAN's. The spectrum is of independent electrons on a finer mesh, with the empty bands raised by HSE06's shift. Tauc's line is fitted where α is 30,000 to 200,000 per cm, and no gap is given where it ends well below the cells' lowest transitions. The index is at 633 nm, from ε∞ in a finite field, with that spectrum's dispersion.", "check_against_measurements": {"summary": "Against measurements on dense films and bulk glasses of oxides and oxynitrides, this method's mean error, and its root-mean-square error in a change, were: density 1% low and 5% (45 cases); Young's modulus 18% low and 21% (29 cases); index 1% high and 3% (34 cases); dielectric constant κ 3% low and 37% (76 cases); Tauc gap 13% low and 23% (31 cases, and 1 with no value). Over amorphous materials of all sorts, they were 1% high and 2% for 50 bond lengths, and 1% high and 13% for 53 coordination numbers. No formation energy or thermal conductivity was compared.", "properties": {"density": {"bar": "met", "least_change_taken_as_resolved": "12%"}, "Young's modulus": {"bar": "missed, with an error in a change of 21% (23% among films), against a bar of 11% and 64% for predicting no change", "least_change_taken_as_resolved": "26%"}, "refractive index": {"bar": "missed, with an error in a change of 4.1% among films, against a bar of 3.5% and 19% for predicting no change", "least_change_taken_as_resolved": "7%"}, "dielectric constant κ": {"bar": "missed, with an error in a change of 37% (45% among films), against a bar of 15% and 90% for predicting no change", "least_change_taken_as_resolved": "57%"}, "Tauc gap": {"bar": "missed, with an error in a change of 23%, against a bar of 9% and 39% for predicting no change", "least_change_taken_as_resolved": "26%"}, "mean bond length": {"bar": "missed, with an error in a change of 2.7% among films, against a bar of 2% and 22% for predicting no change", "least_change_taken_as_resolved": "4%"}, "mean coordination number": {"bar": "missed, with an error in a change of 13% (15% among films), against a bar of 10% and 69% for predicting no change", "least_change_taken_as_resolved": "17%"}}}, "atoms_in_the_cell": {"Hf": 20, "O": 70, "Ta": 12}, "density_g_per_cm3": 8.747, "youngs_modulus_gpa": 106.248, "mean_coordination": 6.094, "mean_bond_length_angstrom": 2.056, "formation_energy_ev_per_atom": -3.43, "static_dielectric_constant": 18.583, "refractive_index": 2.094, "tauc_gap_ev": 4.899, "bulk_modulus_gpa": 88.051, "shear_modulus_gpa": 40.9, "electronic_dielectric_constant": 4.237, "hse06_gap_between_levels_at_gamma_ev": 4.777, "failures": [], "structure_from_the_learned_potential": {"cubic_cell_side_angstrom": 10.971, "positions_angstrom": {"Hf": [[9.385, 4.082, 5.123], [10.241, 2.457, 2.219], [1.472, 5.725, 5.055], [9.583, 1.231, 8.261], [4.895, 3.551, 0.313], [8.303, 1.063, 5.24], [5.92, 6.596, 10.196], [3.738, 6.114, 1.805], [0.365, 4.06, 7.696], [3.658, 3.369, 6.25], [9.441, 6.752, 7.821], [1.853, 0.161, 1.851], [1.23, 7.999, 2.79], [3.575, 9.761, 9.017], [6.732, 4.582, 7.374], [6.305, 1.456, 8.459], [1.04, 7.823, 10.585], [3.074, 2.784, 3.388], [0.672, 0.931, 5.106], [8.809, 9.408, 9.869]], "O": [[1.815, 9.296, 9.6], [3.018, 4.393, 4.592], [1.796, 10.4, 5.907], [6.898, 8.462, 10.55], [3.63, 3.955, 1.866], [8.39, 5.421, 6.45], [7.624, 5.977, 8.902], [7.746, 2.992, 5.485], [8.94, 10.376, 3.904], [0.471, 4.052, 5.57], [0.073, 6.931, 1.283], [10.88, 0.762, 1.213], [4.608, 7.896, 9.241], [6.82, 10.745, 0.876], [6.214, 2.582, 1.639], [4.113, 7.491, 4.704], [8.686, 1.042, 2.037], [2.172, 0.94, 0.044], [2.521, 7.591, 1.069], [3.207, 0.69, 8.422], [0.182, 4.134, 1.461], [5.316, 7.398, 1.143], [5.495, 4.938, 5.757], [10.138, 0.517, 6.382], [5.081, 5.536, 8.408], [5.563, 10.434, 8.176], [10.109, 7.796, 9.531], [2.253, 3.24, 7.735], [8.86, 2.893, 0.241], [9.047, 4.025, 3.015], [6.732, 0.79, 4.032], [7.393, 7.318, 4.178], [0.294, 2.29, 9.096], [1.282, 2.054, 2.839], [3.673, 0.915, 2.588], [5.294, 5.725, 3.074], [7.748, 0.832, 7.191], [7.968, 8.612, 8.113], [9.832, 3.012, 7.044], [0.179, 6.031, 7.081], [2.058, 6.498, 9.332], [6.562, 4.655, 10.756], [9.976, 4.942, 9.101], [4.574, 2.143, 4.66], [1.397, 7.805, 4.96], [4.268, 5.518, 10.939], [9.09, 9.362, 0.855], [5.353, 9.728, 2.751], [2.056, 6.147, 3.09], [5.931, 7.538, 6.572], [10.113, 8.401, 3.194], [7.997, 0.707, 9.722], [10.478, 5.851, 3.991], [2.859, 5.592, 6.702], [8.772, 5.644, 0.707], [4.227, 9.994, 10.932], [0.766, 9.423, 1.303], [2.663, 9.426, 3.355], [9.584, 7.987, 6.13], [3.339, 3.163, 10.094], [5.344, 2.869, 7.391], [4.596, 10.168, 5.427], [2.261, 2.061, 5.369], [5.757, 1.892, 10.307], [10.178, 10.525, 9.038], [3.199, 8.384, 7.242], [7.633, 3.246, 8.694], [9.971, 2.043, 4.28], [7.483, 9.725, 5.6], [0.498, 10.708, 3.489]], "Ta": [[2.196, 1.905, 9.424], [5.656, 6.497, 4.687], [2.859, 9.041, 5.296], [9.922, 10.32, 2.186], [5.62, 9.282, 0.925], [6.535, 9.174, 7.082], [8.456, 4.477, 10.191], [8.794, 8.516, 4.594], [5.01, 0.286, 3.936], [10.107, 5.491, 2.093], [3.471, 6.64, 8.147], [7.365, 1.527, 0.651]]}}, "structure_relaxed_by_dft": {"cubic_cell_side_angstrom": 10.921, "positions_angstrom": {"Hf": [[9.365, 4.085, 5.096], [10.19, 2.468, 2.186], [1.473, 5.704, 5.029], [9.49, 1.278, 8.233], [4.867, 3.55, 0.319], [8.255, 1.069, 5.22], [5.921, 6.554, 10.142], [3.722, 6.08, 1.812], [0.401, 4.061, 7.662], [3.681, 3.363, 6.219], [9.409, 6.738, 7.774], [1.861, 0.162, 1.84], [1.241, 7.991, 2.773], [3.541, 9.702, 8.999], [6.775, 4.455, 7.265], [6.225, 1.384, 8.447], [1.037, 7.76, 10.52], [3.067, 2.77, 3.38], [0.659, 0.965, 5.071], [8.755, 9.377, 9.794]], "O": [[1.761, 9.257, 9.529], [3.029, 4.389, 4.557], [1.777, 10.383, 5.893], [6.866, 8.434, 10.491], [3.583, 3.957, 1.851], [8.371, 5.424, 6.39], [7.618, 5.912, 8.833], [7.677, 3.029, 5.558], [8.907, 10.337, 3.892], [0.496, 4.012, 5.525], [0.077, 6.912, 1.269], [10.841, 0.78, 1.204], [4.59, 7.85, 9.21], [6.751, 10.707, 0.917], [6.178, 2.601, 1.665], [4.074, 7.442, 4.627], [8.647, 1.041, 2.038], [2.167, 0.912, 0.026], [2.529, 7.574, 1.061], [3.263, 0.697, 8.395], [0.152, 4.158, 1.446], [5.331, 7.327, 1.151], [5.447, 4.887, 5.744], [10.068, 0.559, 6.349], [5.082, 5.472, 8.365], [5.525, 10.342, 8.185], [10.066, 7.771, 9.479], [2.275, 3.211, 7.702], [8.83, 2.87, 0.251], [8.975, 4.029, 2.997], [6.705, 0.805, 3.989], [7.361, 7.255, 4.155], [0.288, 2.289, 9.041], [1.261, 2.061, 2.854], [3.682, 0.927, 2.557], [5.308, 5.634, 3.04], [7.668, 0.806, 7.155], [7.917, 8.545, 8.055], [9.793, 3.038, 7.009], [0.19, 6.011, 7.006], [2.035, 6.419, 9.301], [6.54, 4.609, 10.675], [9.976, 4.934, 9.062], [4.571, 2.134, 4.652], [1.392, 7.785, 4.932], [4.253, 5.51, 10.879], [9.05, 9.314, 0.829], [5.342, 9.64, 2.783], [2.019, 6.124, 3.062], [5.864, 7.477, 6.531], [10.073, 8.365, 3.156], [7.916, 0.671, 9.692], [10.401, 5.841, 4.016], [2.835, 5.549, 6.674], [8.705, 5.647, 0.69], [4.166, 9.927, 0.003], [0.774, 9.394, 1.284], [2.667, 9.432, 3.358], [9.561, 7.987, 6.113], [3.283, 3.178, 10.08], [5.338, 2.82, 7.368], [4.607, 10.109, 5.446], [2.276, 2.053, 5.338], [5.71, 1.892, 10.285], [10.117, 10.512, 8.97], [3.191, 8.331, 7.216], [7.667, 3.165, 8.669], [9.888, 2.068, 4.259], [7.442, 9.669, 5.557], [0.49, 10.668, 3.47]], "Ta": [[2.191, 1.901, 9.367], [5.621, 6.439, 4.651], [2.841, 9.01, 5.308], [9.874, 10.282, 2.164], [5.589, 9.215, 0.939], [6.47, 9.121, 7.03], [8.44, 4.456, 10.124], [8.757, 8.471, 4.57], [4.987, 0.274, 3.923], [10.018, 5.512, 2.099], [3.483, 6.564, 8.132], [7.314, 1.532, 0.663]]}}, "run_times": ["melt and quench on the learned potential PET-MAD-S 1.6 (with VASP's single points, to correct its pressure), 3 runs (102 atoms): 7,140 to 12,522 s each on 4 vCPUs (AMD EPYC).", "r²SCAN+rVV10 relaxation in VASP, 6 runs (102 atoms): 361 to 688 s each on 16 vCPUs (AMD EPYC, Intel Xeon).", "r²SCAN response to a field in VASP, 4 runs (102 atoms): 1,152 to 4,706 s each on 16 vCPUs (AMD EPYC, Intel Xeon).", "r²SCAN+rVV10 force constants in VASP, 4 runs (102 atoms): 491 to 785 s each on 16 vCPUs (AMD EPYC, Intel Xeon).", "r²SCAN+rVV10 elastic constants in VASP, 6 runs (102 atoms): 1,075 to 1,514 s each on 16 vCPUs (AMD EPYC, Intel Xeon).", "HSE06 levels in VASP, 4 runs (102 atoms): 180 to 518 s each on 16 vCPUs (AMD EPYC, Intel Xeon).", "r²SCAN optical spectrum in VASP, 4 runs (102 atoms): 458 to 1,130 s each on 16 vCPUs (AMD EPYC, Intel Xeon).", "melt and quench on the learned potential PET-MAD-S 1.6, 3 runs (102 atoms): 5,418 to 5,987 s each on 4 vCPUs (Intel Xeon)."]}